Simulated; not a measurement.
{"formula": "LaN", "space_group": "Fm-3m", "property": "sound speeds, the Debye temperature, and rough estimates of the thermal conductivity", "method": {"name": "Christoffel's equation for sound, starting from the crystal as relaxed in rev-vdW-DF2", "program": "VASP 6.6.1", "run_in": "rev-vdW-DF2", "by_quantity": ["Debye temperature, longitudinal speed of sound, transverse speed of sound: rev-vdW-DF2, from the elastic constants"], "in_general": "The elastic constants, from strained cells in the ground state's own method, give the speeds and the Debye temperature. Cahill's model gives the conductivity of a glass, and Slack's formula a rough one for the crystal, with no scattering calculated and the anharmonicity guessed from Poisson's ratio. In our test on 51 measured crystals, with r²SCAN's elastic constants, Slack's was typically off by a factor of 2.6, either way. The ground state's own program gives the stresses. Our own scripts fit the elastic constants to them, and apply the published formulas."}, "values": {"longitudinal_sound_speed_of_a_polycrystal_in_km/s": 5.66, "shear_sound_speed_of_a_polycrystal_in_km/s": 3.19, "Debye_mean_of_the_sound_speeds_in_km/s": 3.55, "highest_sound_speed_in_any_direction_in_km/s": 5.67, "lowest_sound_speed_in_any_direction_in_km/s": 3.17, "acoustic_impedance_of_a_polycrystal_in_MRayl": 39.0, "Debye_temperature_from_the_elastic_constants_in_K": 400, "least_lattice_thermal_conductivity_at_300_K_by_Cahill's_model_in_W/(m_K)": 0.86, "lattice_thermal_conductivity_at_300_K_by_Slack's_formula_in_W/(m_K)": null}, "structure": {"cell": {"a": 5.282}, "sites": [["La", "4a", 0, 0, 0], ["N", "4b", 0.5, 0.5, 0.5]], "relaxed_in": "rev-vdW-DF2", "starting_structure": "a measured one from the Crystallography Open Database"}, "notes_on_the_results": {"notes": ["Sound, from the elastic constants by VASP's rev-vdW-DF2: in a polycrystal 5.66 km/s lengthwise and 3.19 in shear, from a bulk modulus of 127 GPa, a shear modulus of 70.1 GPa and a density of 6.89 g/cm³. Its acoustic impedance is 39.0 MRayl.", "The three waves' speeds in km/s are 5.67, 3.17 and 3.17 along a. Over all directions they range from 3.17 to 5.67.", "Debye temperature: 400 K, from a mean speed of 3.55 km/s, which is over the single crystal's directions and weights the slowest waves most.", "Cahill's model gives 0.86 W/(m K) at 300 K for the conductivity that its lattice would have as a glass, which is roughly the least that it could have.", "In rev-vdW-DF2 it is a metal, whose electrons carry and scatter heat, so Slack's estimate is left out."]}, "run_times": {"this_calculation": ["The learned potential PET-OMat, finite-difference Hessian to precondition DFT's relaxation, 2 runs (2 atoms): 1 s each on 4 vCPUs (Intel Xeon).", "VASP, rev-vdW-DF2 relaxation in a fixed cell for the elastic constants, 2 runs (2 atoms, 22×22×22 k-mesh, 1 step): 1.8 to 2.0 min each on 16 vCPUs (AMD EPYC).", "Together these used 60 vCPU-minutes."]}}